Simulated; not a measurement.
{"formula": "BaCd2As2", "space_group": "P-3m1", "property": "point defect", "of": {"defect": "As on Cd's site"}, "method": {"name": "HSE06 supercell at one k-point, with the atoms held where r²SCAN+rVV10 left them after a search in PBEsol, and corrected for its size", "program": "VASP 6.6.1, with our DFT code for the band gap and the permittivities, and pydefect 0.10.1 for the correction"}, "notes": ["Charges from +3 to +1 were calculated, in a supercell of 50 atoms whose images lie 11.0 Å apart. There, at one mean-value k-point, away from Γ, VASP relaxed ten defect structures with PBEsol, and then, with r²SCAN+rVV10, the best at each charge that the defect held. A relaxation stops, often at its first step in the second functional, once it is predicted to gain under 4 meV more in the first or 8 meV in the second, and that gain is counted. One that runs out of steps may have up to 50 meV left. The size correction (after Kumagai and Oba) uses a static permittivity of 19 to 23 by axis.", "VASP then ran HSE06 on one of the defect's structures and on the perfect cell, with the atoms held. Those are the states that were stable in r²SCAN or might become so, and the hybrid hasn't tested any other charge. The valence-band top is the perfect cell's highest level, moved by r²SCAN's step from its k-point to the true top, and the gap of 1.0 eV is HSE06's by our DFT code.", "Only the nearest neighbours are listed, so longer bonds may be left out.", "A shallow level's depth isn't the hybrid's own, since the model takes its mass and permittivity from the study in r²SCAN."], "caution": "Some of these results are doubtful; see the notes after them.", "structure": {"cell": {"a": 4.521, "c": 7.688}, "sites": [["Ba", "1a", 0, 0, 0], ["Cd", "2d", "1/3", "2/3", 0.3708], ["As", "2d", "1/3", "2/3", 0.7367]], "relaxed_in": "r²SCAN+rVV10", "starting_structure": "a calculated one from the Materials Project"}, "values": {"host_band_gap_eV": 0.98, "stable_charges": [1, 0], "further_charges_may_be_stable": true, "transition_levels": [{"charges": "+1/0", "above_valence_band_eV": 0.98, "below_conduction_band_eV": 0.0, "kind": "shallow donor"}]}, "ground_state": {"method": "r²SCAN+rVV10", "program": "our DFT code", "energy_above_hull_meV_per_atom": 0, "magnetic_order": "none"}, "notes_on_the_results": {"notes": ["As the Fermi level rises through the gap, the defect's charge goes from +1 to 0. (+1/0) is shallow: no supercell had that charge, and a hydrogen-like model with a calculated band mass of 0.12 free-electron masses binds it by under 0.01 eV. No negative state was found to be stable in the gap.", "Counting from the valence-band top, the study from r²SCAN+rVV10's energies, in the same gap, has (+1/0) shallow, under 0.01 eV from the conduction-band bottom by a hydrogen-like model.", "At a charge of +1, it has 4 As at 2.63 to 2.70 Å and 3 Cd at 3.34 Å, where Cd had 4 As at 2.74 to 2.81 Å and 3 Cd at 3.28 Å.", "No run was made at a charge of 0, so a deeper state there isn't ruled out. No run was made at a negative charge, since the search stops where PBEsol shows no level of the defect's own for more electrons, so such a state isn't ruled out.", "The remaining notes are on the crystal's structure and ground state.", "Learned potentials relaxed some other structures of this formula and put them higher, and DFT didn't calculate them, so one may still be lower.", "At its size, the gap in r²SCAN+rVV10 is typically 20 to 40% too narrow, by our tests, and can be under half the real one."], "on_the_method": {"known_error": "This sort of defect wasn't checked systematically, but donors' levels deeper than 0.1 eV were 0.3 eV from measured ones on average, and anion vacancies' 0.5 eV."}}, "run_times": {"this_property": ["Our DFT code, r²SCAN single point, 2 runs (5 atoms): 4 s (75 k-points) and 6 s (320 k-points) on 4 vCPUs (AMD EPYC).", "Our DFT code, r²SCAN single point with band energies, 5 runs (5 atoms, 196 k-points): from 5 s (bands at 6 k-points) to 11 s (bands at 118 k-points) on 4 vCPUs (AMD EPYC), summing to 35 s.", "Our DFT code, HSE06 single point with band energies (5 atoms, 144 k-points, bands at 1 k-point): 22 s on 16 vCPUs (AMD EPYC).", "Our DFT code, r²SCAN single point with band energies (5 atoms, 196 k-points, bands at 4 k-points): 13 s on 4 vCPUs (Intel Xeon).", "Our DFT code, r²SCAN DFPT Γ-point phonons, permittivity and Born charges with their ground state (5 atoms, 320 k-points, 845-point k-mesh for the density and further k-points of its own for the field's response): 42 s on 16 vCPUs (AMD EPYC).", "pydefect, finite-size charge corrections, 12 runs: 2 to 3 s each on 4 vCPUs, summing to 29 s.", "Its runs, timed or not, include those on the perfect crystal, and the semilocal search for the defect's structures."]}}